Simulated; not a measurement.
{"formula": "MgPd2PtO6", "space_group": "Cmmm", "property": "point defect", "of": {"defect": "Pd on Pt's site"}, "method": {"name": "HSE06 supercell at one k-point, with the atoms held where r²SCAN left them after a search in PBEsol, and corrected for its size", "program": "VASP 6.6.1, with our DFT code for the band gap and the permittivities, and pydefect 0.10.1 for the correction", "known_error": "This sort of defect wasn't checked systematically, but donors' levels deeper than 0.1 eV were 0.3 eV from measured ones on average, and anion vacancies' 0.5 eV; those tests had no host whose gap r²SCAN closes."}, "notes": ["Only the nearest neighbours are listed, so longer bonds may be left out."], "caution": "Some of these results are doubtful; see the notes after them.", "structure": {"cell": {"a": 7.094, "b": 9.887, "c": 3.153}, "sites": [["Mg", "2a", 0, 0, 0], ["Pd", "4f", 0.25, 0.25, 0.5], ["Pt", "2b", 0.5, 0, 0], ["O", "4j", 0, 0.149, 0.5], ["O", "8p", 0.2101, 0.3737, 0]], "relaxed_in": "r²SCAN", "starting_structure": "a calculated one from the Open Quantum Materials Database"}, "values": {"host_band_gap_eV": 0.49, "stable_charges": [0], "further_charges_may_be_stable": true, "transition_levels": []}, "ground_state": {"method": "r²SCAN", "program": "our DFT code", "energy_above_hull_meV_per_atom": 39, "magnetic_order": "none"}, "notes_on_the_results": {"notes": ["Charges from +4 to 0 were calculated, in a supercell of 80 atoms whose images lie 9.5 Å apart. There, at one mean-value k-point, away from Γ, VASP relaxed ten defect structures with PBEsol, and then, with r²SCAN, the best at each charge that the defect held. A relaxation stops, often at its first step in the second functional, once it is predicted to gain under 4 meV more in the first or 8 meV in the second, and that gain is counted. One that runs out of steps may have up to 50 meV left. The size correction (after Kumagai and Oba) uses a static permittivity of 18 to 28 by axis, from our DFT code's perturbation theory with r²SCAN. That functional gives this crystal a direct gap of only 0.07 eV, so the permittivity is a rough one, from a coarse k-mesh that avoids the points of high symmetry.", "VASP then ran HSE06 on one of the defect's structures and on the perfect cell, with the atoms held. Those are the states that were stable in r²SCAN or might become so, with any other spin that lay lowest in PBEsol but that neither of the two could hold, and the hybrid hasn't tested any other charge. The valence-band top is the perfect cell's highest level, moved by r²SCAN's step from its k-point to the true top, and the gap of 0.5 eV is HSE06's by our DFT code. Spin–orbit coupling is left out, and may narrow that gap by up to a few tenths of an eV.", "The defect is neutral at every Fermi level, with no level found in the gap. No positive state was found to be stable in the gap. No negative state was found to be stable in the gap.", "Counting from the valence-band top, the study from r²SCAN's energies, in the same gap, has no level in the gap.", "At a charge of 0, it has 4 O at 1.95 Å, where Pt had 4 O at 1.94 Å.", "Where Pd has a partly filled d or f shell, its levels are less sure, since its structures and spins come from semilocal functionals, and a hybrid too can misplace such a shell. No run was made at a negative charge, since the search stops where PBEsol shows no level of the defect's own for more electrons, so such a state isn't ruled out.", "In r²SCAN the crystal's bands meet or nearly do, so its step to the valence-band top is rough.", "The remaining notes are on the crystal's structure and ground state.", "In r²SCAN, a gap as narrow as this crystal's is often half the real one, or less.", "Spin–orbit coupling takes the ground state's density of states at the Fermi level from 0.00 to 0.06 per eV per atom."]}, "run_times": {"this_property": ["Our DFT code, r²SCAN single point, 2 runs (10 atoms): 8 s (105 k-points) and 12 s (360 k-points) on 4 vCPUs (AMD EPYC).", "Our DFT code, HSE06 single point with band energies, 2 runs (10 atoms, 150 k-points, bands at 4 k-points): 76 to 77 s each on 16 vCPUs (AMD EPYC).", "Our DFT code, HSE06 single point (10 atoms, 150 k-points): 38 s on 16 vCPUs (AMD EPYC).", "Our DFT code, r²SCAN single point with band energies (10 atoms, 189 k-points, bands at 4 k-points): 9 s on 4 vCPUs (AMD EPYC).", "Our DFT code, r²SCAN DFPT permittivity and Born charges with their ground state (10 atoms, 105 k-points): 1.7 min on 16 vCPUs (AMD EPYC).", "Our DFT code, r²SCAN DFPT Γ-point phonons with their ground state (10 atoms, 105 k-points): 9.4 min on 16 vCPUs (AMD EPYC).", "pydefect, finite-size charge corrections, 7 runs: 2 s each on 4 vCPUs (Intel Xeon), summing to 14 s.", "Its runs, timed or not, include those on the perfect crystal, and the semilocal search for the defect's structures."]}}